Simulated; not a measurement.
{"formula": "GaAs", "space_group": "F-43m", "property": "point defect", "of": {"defect": "Co on Ga's site"}, "method": {"name": "DD-RSH-CAM supercell at one k-point, with the atoms relaxed from where r²SCAN left them after a search in PBEsol, and corrected for its size, with r²SCAN's changes of energy in a larger supercell of 128 atoms", "program": "VASP 6.6.1, with our DFT code for the band gap and the permittivities, and pydefect 0.10.1 for the correction", "known_error": "Only four levels of V to Ni in semiconductors were checked, which were 0.5 eV from measured ones on average and up to 1.2; those tests had no larger supercell and no relaxation in the hybrid. This method failed a later check on 3d metals on a host atom's site, though it would have passed without the cases in Ge. It missed 4 of 13 measured levels, and we allowed at most a fifth. With each missed one put at a band edge, it was off by 27% of the gap on average, and a guess of mid-gap by 28%. That leaves out 32 more, which it hadn't settled or hadn't been run for. Of the 8 in hosts other than Ge it missed 1, and was off by 19%, against that guess's 23%."}, "notes": ["VASP then relaxed the perfect cell and eight of the defect's structures in DD-RSH-CAM, on the same lattice. The perfect cell's atoms hardly moved. The valence-band top is the perfect cell's highest level, moved by r²SCAN's step from its k-point to the true top, and the gap of 1.5 eV is DD-RSH-CAM's by our DFT code. DD-RSH-CAM's share of exact exchange falls from 100% at short range to 9% at long range, which is the inverse of the crystal's electronic permittivity, and is half way between at 0.4 Å.", "Where Co has a partly filled d or f shell, its levels are less sure, since its starting structures and spins come from semilocal functionals, and a hybrid too can misplace such a shell.", "An electron that might trap itself beside it wasn't sought. Only the nearest neighbours are listed, so longer bonds may be left out."], "caution": "Some of these results are doubtful; see the notes after them.", "values": {"host_band_gap_eV": 1.53, "stable_charges": [0, -1], "further_charges_may_be_stable": true, "transition_levels": [{"charges": "0/-1", "above_valence_band_eV": null, "below_conduction_band_eV": null}]}, "structure": {"cell": {"a": 5.666}, "sites": [["Ga", "4a", 0, 0, 0], ["As", "4c", 0.25, 0.25, 0.25]], "relaxed_in": "r²SCAN", "starting_structure": "a measured one from the Crystallography Open Database"}, "ground_state": {"method": "r²SCAN", "program": "our DFT code", "energy_above_hull_meV_per_atom": 0, "magnetic_order": "none"}, "notes_on_the_results": {"notes": ["Charges from +2 to −4 were calculated, in a supercell of 54 atoms whose images lie 12.0 Å apart. There, at one mean-value k-point, away from Γ, VASP relaxed 34 defect structures with PBEsol, and then, with r²SCAN, the best at each charge that the defect held. A relaxation stops, often at its first step in the second functional, once it is predicted to gain under 4 meV more in the first or 8 meV in the second, and that gain is counted. One that runs out of steps may have up to 50 meV left. The size correction (after Kumagai and Oba) uses a static permittivity of 13.6.", "With r²SCAN, VASP also relaxed the states that are stable or nearly so in a larger supercell, of 128 atoms whose images lie 16.0 Å apart, and corrected them likewise. That changed their energies by −0.12 eV at +1, +0.04 eV at 0, −0.03 eV at −1 and +0.02 eV at −2. DD-RSH-CAM wasn't run in that cell, and its energies at those charges are given the same changes.", "As the Fermi level rises through the gap, the defect's charge goes from 0 to −1. (0/−1) isn't settled: at a charge of 0, a further hole may well be held like the one before it, but this method can't show by how much. It isn't known whether the defect can turn positive.", "Counting from the valence-band top, the study from r²SCAN's energies, in HSE06's gap of 1.4 eV, has (0/−1) at 0.19 eV. That puts (0/−1) 1.17 eV below HSE06's conduction-band bottom.", "At a charge of −1, with three unpaired electrons and 97% of the atoms' spin on one Co, it has 4 As at 2.45 Å, where Ga had 4 As at 2.45 Å.", "In DD-RSH-CAM some of the charge is in a band at a charge of +1, 0, −3 and −4, so those are left out.", "The defect's own relaxation in DD-RSH-CAM gained 0.30 eV at +2, 0.15 eV at −1 and 0.10 eV at −2.", "These further numbers aren't settled. A state at a charge of 0 isn't counted, since some of the charge is in a band. If it is counted, then by DD-RSH-CAM's own states, at +2, +1, 0, −1, −2, −3 and −4, (0/−1) lies 0.22 eV above the valence-band top. The energy of so spread a hole depends on the cell. At its one k-point, the perfect crystal's highest filled level lies 0.14 eV below the valence-band top, and the hole gains up to 0.15 eV by exchange with itself.", "The functionals r²SCAN, HSE06 and DD-RSH-CAM agree that this defect can turn negative (an acceptor level), and that it is stable at a charge of 0 and −1. A level counts here however deep it is, and needn't dope the crystal. Further charges may be stable in r²SCAN and DD-RSH-CAM. No level has a value in two of them. These results aren't independent: each hybrid starts from r²SCAN's structures and spins and tries no other charge, and r²SCAN takes HSE06's band edges.", "Across a series of dopants on Ga's site in this crystal, r²SCAN, HSE06 and DD-RSH-CAM mostly agree on the trend of the levels that all three give as values. Among 19 dopants, 142 pairs of those levels have the same charges and lie at least 5% of the gap apart in some functional, and all three put 128 of these pairs in the same order. That leaves out any level that one of them doesn't settle, on which they may agree less. On whether a dopant can turn positive, negative, both or neither anywhere in the gap, they agree for 26 of the 29 whose stable charges all three give.", "The remaining notes are on the crystal's structure and ground state.", "At its size, the gap in r²SCAN is typically 20 to 40% too narrow, by our tests, and can be under half the real one."]}, "run_times": {"this_property": ["Our DFT code, r²SCAN DFPT permittivity and Born charges with their ground state (2 atoms, 8×8×8 k-mesh, further k-points of its own for the field's response): 8 s on 4 vCPUs (Intel Xeon).", "Our DFT code, RPA@r²SCAN dielectric matrix at one q-point with its ground state (2 atoms, 2×2×2 k-mesh, 408 empty bands, 150 eV screening cutoff): 3 s on 4 vCPUs (Intel Xeon).", "Our DFT code, DD-RSH-CAM single point (2 atoms, 7×7×7 k-mesh): 7 s on 16 vCPUs (Intel Xeon).", "Our DFT code, DD-RSH-CAM's screened stand-in single point with band energies (2 atoms, 7×7×7 k-mesh, bands at 1 k-point): 9 s on 16 vCPUs (Intel Xeon).", "Our DFT code, r²SCAN single point (2 atoms, 6×6×6 k-mesh): 3 s on 4 vCPUs (AMD EPYC).", "Our DFT code, HSE06 single point with band energies (2 atoms, 7×7×7 k-mesh, bands at 1 k-point): 8 s on 16 vCPUs (AMD EPYC).", "Our DFT code, r²SCAN single point with band energies (2 atoms, 7×7×7 k-mesh, bands at 4 k-points): 4 s on 4 vCPUs (AMD EPYC).", "Our DFT code, r²SCAN DFPT Γ-point phonons, permittivity and Born charges with their ground state (2 atoms, 8×8×8 k-mesh, further k-points of its own for the field's response): 16 s on 4 vCPUs (Intel Xeon).", "pydefect, finite-size charge corrections, 46 runs: 1 to 3 s each on 4 vCPUs (AMD EPYC), summing to 94 s.", "Its runs, timed or not, include those on the perfect crystal, and the semilocal search for the defect's structures."]}}